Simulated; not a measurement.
{"formula": "NaHgReO4", "space_group": "Cmcm", "property": "Bader charges", "method": {"name": "r²SCAN+rVV10, with Bader's analysis of the density", "program": "our DFT code", "known_error": "In our tests on over 100 crystals, our DFT code's and VASP's mean charges of an element differed by 0.01 e in the median, and by about 0.3 e at most, in perchlorates, where our DFT code's match a calculation with all the electrons."}, "notes": ["A Bader charge is not an oxidation state: in a salt it's usually smaller, and in an alloy it also counts how the atoms share the space.", "Our own script averages the atoms' charges, and gives any maximum of the density on a bond between two like atoms of a non-metal or metalloid to those atoms.", "The values leave out spin–orbit coupling.", "The remaining notes are on the crystal's structure and ground state.", "The gap in r²SCAN+rVV10 is typically 20 to 30% too narrow, by our tests."], "caution": "The crystal's structure or ground state is in some doubt; see the notes after the results.", "structure": {"cell": {"a": 6.927, "b": 10.823, "c": 7.179}, "sites": [["Na", "4c", 0, 0.0776, 0.25], ["Hg", "4c", 0, 0.4186, 0.25], ["Re", "4c", 0, 0.77, 0.25], ["O", "8f", 0, 0.1333, 0.5581], ["O", "8g", 0.2014, 0.6763, 0.25]], "relaxed_in": "r²SCAN+rVV10", "starting_structure": "a calculated one from the Alexandria database"}, "values": {"mean_charges_e": {"Na": 0.91, "Hg": 0.04, "Re": 2.92, "O": -0.97}, "mean_basin_volumes_Å3": {"Na": 8.8, "Hg": 41.4, "Re": 11.7, "O": 18.2}}, "ground_state": {"method": "r²SCAN+rVV10", "program": "our DFT code", "energy_above_hull_meV_per_atom": 106, "magnetic_order": "none"}, "notes_on_the_results": {"notes": ["The remaining notes are on the crystal's structure and ground state.", "The crystal's relaxation began in space group P2_1/m with 14 atoms in the primitive cell, and ended within 0.03 Å of the higher symmetry of space group Cmcm.", "The crystal's strongest bonds, judged by their lengths, formed layers before its relaxation, and now form a three-dimensional network."]}, "run_times": {"this_property": ["Our DFT code, r²SCAN+rVV10 single point with Bader charges (14 atoms, 144 k-points): 17 s on 16 vCPUs (Intel Xeon)."]}}